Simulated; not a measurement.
{"formula": "YHSe", "space_group": "P-6m2", "property": "lattice thermal conductivity", "of": {"temperature_K": 600}, "method": {"name": "the phonons' Boltzmann equation with three-phonon, four-phonon and isotope scattering, and wave-like tunnelling between branches, on forces from r²SCAN", "program": "Our DFT code, phono3py 4.13 and FourPhonon 1.3, with our own scripts for the force constants", "known_error": "In our test of r²SCAN near 300 K on 44 crystals that are bonded in three dimensions, it lay typically 13% above single crystals' measured values and 50% above polycrystals', and one in ten was off by a factor of 2. None of those was a metal or a magnet, or held hydrogen."}, "notes": ["The crystal is taken as perfectly ordered, and any mixing of its elements on one kind of site, as in a solid solution, would usually lower the conductivity, and greatly if their masses differ widely.", "The conductivity is a mean over directions, for the perfect lattice as it is at 0 K, whether or not that survives to this temperature.", "The force constants were fitted to the forces in 96 randomly displaced supercells, with Born charges found by perturbation theory in our DFT code with r²SCAN.", "The strongest bonds set the cubic forces' share, which says little of a loosely held atom.", "The carriers' medians are weighted by the heat that each mode carries, and that of the free path needn't be the product of the other two. These medians follow whichever modes still carry the heat, so more scattering can raise them.", "Branches are counted from the lowest at each wavevector.", "The phonons' mesh has 6,137 wavevectors, and a listed mode's share of the heat is that of all its equivalent wavevectors together. The modes nearest Γ also stand for the longer waves that the mesh misses, so their shares, and those of the lowest frequencies, depend on the mesh. The four-phonon rates are sampled at random, so the lifetime and share of a mode that is scattered mostly that way can be far off.", "Tunnelling between branches is in the conductivity, and is left out of the shares of the heat and of the medians.", "The grains' walls are taken to scatter every phonon. The values by axis within one grain have the bulk crystal's tunnelling.", "Hydrogen's zero-point motion is large, and its effect on the force constants is left out. In our test, r²SCAN gave LiH 1.5 times its measured conductivity, and NaH 3 times a pressed pellet's.", "Wavevectors q are in the reciprocal axes of the conventional cell.", "The remaining notes are on the crystal's structure and ground state.", "The gap in r²SCAN is typically 20 to 30% too narrow, by our tests."], "values": {"conductivity_W_per_m_K": 12, "conductivity_by_axis_W_per_m_K": {"a": 11, "b": 11, "c": 13}, "isotopically_pure_conductivity_W_per_m_K": 13, "conductivity_in_100_nm_grains_W_per_m_K": 8.8, "conductivity_by_axis_within_one_100_nm_grain_W_per_m_K": {"a": 8.2, "b": 8.2, "c": 10}, "frequency_below_which_heat_is_carried_in_100_nm_grains_cm-1": {"50%": 119, "90%": 167}, "percent_of_heat_by_the_lowest_three_branches_in_100_nm_grains": 87, "lattice_thermal_diffusivity_mm2_per_s": 5.4, "isochoric_heat_capacity_MJ_per_m3_K": 2.16, "heat_carriers": {"median_free_path_nm": 24, "median_speed_km_per_s": 2.7, "median_lifetime_ps": 8.8, "percent_of_heat_capacity_that_carries_half_the_heat": 6.4}, "frequency_below_which_heat_is_carried_cm-1": {"50%": 114, "90%": 160}, "percent_of_heat_by_frequency_cm-1": {"0 to 20": 2, "20 to 40": 7, "40 to 60": 4, "60 to 80": 9, "80 to 100": 13, "100 to 120": 23, "120 to 140": 22, "140 to 160": 11, "160 to 180": 5, "180 to 200": 3, "over 200": 2}, "percent_of_heat_by_branch": {"1": 23, "2": 34, "3": 32, "4": 3, "5": 4, "6": 2, "7 to 9": 1}, "modes_that_carry_the_most_heat": [{"branch": 3, "at": "q = (1/19, 0, 0)", "equivalent_wavevectors": 6, "frequency_cm-1": 30, "speed_km_per_s": 5.6, "lifetime_ps": 61, "percent_of_heat": 2.4}, {"branch": 2, "at": "q = (1/19, 0, 1/17)", "equivalent_wavevectors": 12, "frequency_cm-1": 26, "speed_km_per_s": 3.6, "lifetime_ps": 66, "percent_of_heat": 1.8}, {"branch": 2, "at": "q = (1/19, 0, 0)", "equivalent_wavevectors": 6, "frequency_cm-1": 18, "speed_km_per_s": 3.4, "lifetime_ps": 89, "percent_of_heat": 1.3}, {"branch": 3, "at": "q = (0, 0, 1/17)", "equivalent_wavevectors": 2, "frequency_cm-1": 29, "speed_km_per_s": 5.8, "lifetime_ps": 64, "percent_of_heat": 0.9}, {"branch": 3, "at": "q = (1/19, 0, 1/17)", "equivalent_wavevectors": 12, "frequency_cm-1": 40, "speed_km_per_s": 5.4, "lifetime_ps": 12, "percent_of_heat": 0.8}, {"branch": 3, "at": "q = (2/19, 1/19, 1/17)", "equivalent_wavevectors": 24, "frequency_cm-1": 80, "speed_km_per_s": 4.9, "lifetime_ps": 8.3, "percent_of_heat": 0.7}, {"branch": 3, "at": "q = (3/19, 1/19, 1/17)", "equivalent_wavevectors": 24, "frequency_cm-1": 103, "speed_km_per_s": 4.5, "lifetime_ps": 11, "percent_of_heat": 0.7}, {"branch": 3, "at": "q = (3/19, 1/19, 2/17)", "equivalent_wavevectors": 24, "frequency_cm-1": 111, "speed_km_per_s": 4.3, "lifetime_ps": 9.5, "percent_of_heat": 0.6}], "heat_capacity_weighted_anharmonic_linewidth_percent_of_frequency": 1.0, "cubic_forces_at_classical_thermal_displacements_percent_of_harmonic": 20, "four_phonon_percent_of_heat_carrying_phonons_scattering": 23, "tunnelling_percent_of_conductivity": 1}, "structure": {"cell": {"a": 3.839, "c": 3.919}, "sites": [["Y", "1a", 0, 0, 0], ["H", "1c", "1/3", "2/3", 0], ["Se", "1f", "2/3", "1/3", 0.5]], "relaxed_in": "r²SCAN", "starting_structure": "a calculated one from the Materials Project"}, "ground_state": {"method": "r²SCAN", "program": "our DFT code", "energy_above_hull_meV_per_atom": 0, "magnetic_order": "none"}, "repeats": [{"of": "the phonons' Boltzmann equation", "report": ["Lattice thermal conductivity at 600 K: 11.5 W/(m K), as a mean over directions. phono3py solved the phonons' Boltzmann equation with three-phonon and isotope scattering, and FourPhonon's rates of four-phonon scattering. The force constants were fitted to the forces of VASP's r²SCAN in 96 randomly displaced supercells, with Born charges found by perturbation theory in our DFT code with r²SCAN. VASP repeated the displaced supercells, on our DFT code's structure, and its restoring forces differ by 0.2%. The whole fit was made again, to its forces alone.", "It is 10.8 in the plane of a and b, and 13.0 along c.", "The heat capacity is 2.16 MJ/(m³ K). In displacements as large as classical thermal motion's, the cubic forces are 20% of the harmonic ones. The strongest bonds set that figure, which says little of a loosely held atom. Over all the modes, most of which carry little heat, the phonons' widths are on average 1.0% of their frequencies. Four-phonon collisions make 24% of the scattering of those that carry the heat.", "Half of the heat is carried by phonons below 114 cm⁻¹, and nine tenths below 160, in a spectrum that reaches 1188 and whose widest gap runs from 254 to 775. Half is carried by free paths of over 24 nm, in modes that hold 6.4% of the heat capacity. Half is carried by phonons that are faster than 2.7 km/s, and half by those that live longer than 8.7 ps. These medians follow whichever modes still carry the heat, so more scattering can raise them.", "It would be 60% higher without four-phonon scattering, 8% higher with one isotope of each element, and 6% lower by relaxation times, which treat every collision as resisting the flow. The rise without four-phonon scattering is more than those collisions' share suggests, partly since it rests on modes with little other scattering, which are sampled coarsely. Tunnelling between modes gives 1% of it, or 0.07 W/(m K), which is left out of the shares of the heat above. Our own correction for the longest sound waves, which phono3py's mesh samples poorly, gives 3% of it. In grains of 100 nm, whose walls scatter every phonon, it is 8.74 W/(m K), or 76% as much.", "Hydrogen's zero-point motion is large, and its effect on the force constants is left out. In our test, r²SCAN gave LiH 1.5 times its measured conductivity, and NaH 3 times a pressed pellet's.", "Any Born charges are our DFT code's, and the same programs solved the Boltzmann equation for both."], "run_times": {"this_calculation": ["phono3py and FourPhonon, phonon Boltzmann transport with three-phonon scattering and randomly sampled four-phonon processes, after a fit of force constants to given forces (3 atoms, 6,137 three-phonon q-points): 4.6 min on 16 vCPUs (Intel Xeon)."]}}], "notes_on_the_results": {"notes": ["The conductivity would be 59% higher without four-phonon scattering, and 7% lower in the relaxation-time approximation. The rise without four-phonon scattering is more than those collisions' share suggests, partly since it rests on modes with little other scattering, which are sampled coarsely.", "Our own correction for the longest sound waves, which phono3py's mesh samples poorly, gives 3% of the conductivity.", "By the fitted force constants, the lowest optical mode at Γ is 182 cm⁻¹, moving the atoms mostly perpendicular to c, with 53% of its kinetic energy on Se and 47% on Y; and the lowest mode of the waves that double the cell, at M, is 118 cm⁻¹, moving the atoms mostly perpendicular to c, with 52% of its kinetic energy on Se and 48% on Y.", "A separate calculation of its harmonic spectrum, by frozen waves, found no imaginary mode at its own wavevectors.", "The remaining notes are on the crystal's structure and ground state.", "An estimate puts this formula's other structure higher. It rests on a stored DFT result in our DFT code's r²SCAN+rVV10, shifted by a fit to the scale of our DFT code's r²SCAN. Only the shift depends on a structure that a learned potential relaxed."]}, "run_times": {"this_property": ["Our DFT code, r²SCAN single point, 94 runs: from 7 s (18 atoms, 20 k-points) to 24 s (30 atoms, 18 k-points) on 4 vCPUs (AMD EPYC), summing to 23 min.", "Our DFT code, r²SCAN single point, 6 runs (30 atoms): from 10 s (3×3×3 k-mesh) to 14 s (36 k-points) on 16 vCPUs, summing to 70 s.", "Our DFT code, r²SCAN DFPT permittivity and Born charges with their ground state (3 atoms, 7×7×7 k-mesh, further k-points of its own for the field's response): 16 s on 4 vCPUs (AMD EPYC).", "phono3py and FourPhonon, phonon Boltzmann transport with three-phonon scattering and randomly sampled four-phonon processes, after a fit of force constants to given forces (3 atoms, 6,137 three-phonon q-points): 6.0 min on 16 vCPUs (Intel Xeon)."]}}